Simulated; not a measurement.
{"formula": "Ca3Ni2Ge3", "space_group": "Cmcm", "property": "optical response and colour of a metal", "method": {"name": "r²SCAN", "program": "dft", "known_error": "In our tests on 21 metals, its reflectance near 633 nm missed the measured one by 4 percentage points in the median, but by 19 to 28 in copper, TiN and AuAl₂, and in an earlier test by 38 in VN."}, "notes": ["The spectrum is that of independent particles, without local fields or spin–orbit coupling. The free electrons' damping isn't calculated, but taken as 0.1 eV. The transitions between bands are smeared by 0.1 eV, and their lifetimes, which would smooth peaks and dips, are left out.", "A reflectance is a flat surface's at normal incidence, and the colour is that of its mirror reflection in daylight. They and ε are means over polarisations. The film is free-standing and has that mean ε, and the sunlight is AM1.5G. The sphere is far smaller than the wavelength, and a value for a range is a mean over photon energy.", "The lowest plasmon is taken as the first energy at which ε₁ rises through zero with an ε₂ under 2, or under 5 if that zero is sharp. The strongest peak of energy loss can lie far higher. Over 8 eV ε₁ often grazes zero, so the plasmon can be many eV wide, and another zero could have counted. Its energy hasn't been tested against measurement."], "structure": {"cell": {"a": 4.211, "b": 10.673, "c": 14.119}, "sites": [["Ca", "4c", 0, 0.1332, 0.25], ["Ca", "8f", 0, 0.4213, 0.1097], ["Ni", "8f", 0, 0.2869, 0.5954], ["Ge", "4c", 0, 0.8285, 0.25], ["Ge", "8f", 0, 0.139, 0.0391]], "relaxed_in": "r²SCAN", "starting_structure": "a calculated one from the Alexandria database"}, "values": {"unscreened_plasma_energy_of_free_electrons_eV": 3.43, "least_unscreened_plasma_energy_over_polarisations_eV": 2.54, "polarisation_of_plasmon_and_onset": "along a", "lowest_plasmon_eV": 14.27, "interband_onset_eV": null, "reflectance_percent": {"450 nm": 43, "550 nm": 46, "633 nm": 52, "650 nm": 52}, "permittivity_at_633_nm": {"ε1": -2.4, "ε2": 14}, "interband_ε2": {"0.5 eV": 36, "0.75 eV": 23, "1 eV": 20, "1.25 eV": 16, "1.5 eV": 17, "2 eV": 13, "3 eV": 8.7, "5 eV": 5.7}, "plasmonic_quality_−ε1/ε2_at_633_nm": 0.16, "colour_CIELAB": {"L*": 74, "a*": 1, "b*": 4, "C*": 4}, "sunlight_absorbed_by_an_opaque_piece_percent": 48, "daylight_through_a_10_nm_film_percent": 35, "width_of_hyperbolic_range_eV": 0.0, "absorption_of_a_small_sphere_in_water_um2_per_um3": {"400 to 700 nm": 22, "700 to 1350 nm": 7.3}, "mean_interband_ε2_from_800_to_2500_nm": 21}, "ground_state": {"method": "r²SCAN", "program": "dft", "energy_above_hull_meV_per_atom": 36, "magnetic_order": "none"}, "notes_on_the_results": {"notes": ["The free electrons' plasma energy is 3.43 eV (4.6 along a, 2.5 along b and 2.7 along c). The plasmon is given for light polarised along a, where the crystal conducts best. That polarisation's ε₁ first rises through zero at 2.07 eV, but with an ε₂ of 12 that is too damped to count as a plasmon. The lowest zero that is sharp, or has little loss, is the plasmon at 14.27 eV.", "For light polarised along a, the ε₂ of the transitions between bands is already over 1 at 0.3 eV, the lowest energy that is looked at, so no onset is given. A clear window, in which it stays under 1 just above the plasmon, is looked for only where the plasmon lies under 5 eV.", "At 633 nm, by axis, ε is −0.95 + 12i along a, −0.71 + 15i along b and −5.5 + 16i along c. Depending on the polarisation, it reflects 47% along a, 50% along b and 58% along c, a contrast of 11 points.", "The absorption of a small sphere of it in water has no strong, clear peak between 0.5 and 5 eV, but rises to 67 μm² per μm³ by 5 eV. The sphere's plasmon needs ε₁ near −3.5 and a small ε₂.", "From 2.04 eV to 3.68 eV, ε₁ is negative for one polarisation and positive for another, and that is the widest of several such stretches. But to count as hyperbolic it has to be larger in size than ε₂ in both, and no such range is 0.05 eV wide. Within that stretch it comes nearest at 2.40 eV, where ε is −3.7 + 10i along a, 2.6 + 11i along b and −0.79 + 12i along c."]}, "run_times": {"this_property": ["r²SCAN single point with independent-particle optics (16 atoms, 192 k-points, 252 bands, k·p interpolation between the k-points): 3.2 min on 4 vCPUs (AMD EPYC)."]}}